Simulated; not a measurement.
{"formula": "Ni2IrSe6", "space_group": "C2/m", "property": "Mössbauer parameters", "of": {"nucleus": "193Ir"}, "method": {"name": "r²SCAN+rVV10", "program": "dft", "known_error": "These runs use's own PAW data, which differ from the ground state's."}, "notes": ["Spin–orbit coupling is left out, which can move the gradients at and beside Ir. In our tests it moved some heavy elements' by next to nothing, and Bi's in Bi₂Se₃ by over half."], "structure": {"cell": {"a": 11.843, "b": 3.608, "c": 7.94, "beta": 96.64}, "sites": [["Ni", "4i", 0.3294, 0, 0.6659], ["Ir", "2a", 0, 0, 0], ["Se", "4i", 0.1429, 0, 0.52], ["Se", "4i", 0.197, 0, 0.1419], ["Se", "4i", 0.4765, 0, 0.2052]], "relaxed_in": "r²SCAN+rVV10", "starting_structure": "a calculated one from the Alexandria database"}, "values": {"sites": {"Ir": {"isomer_shift_mm_per_s": -0.47, "quadrupole_splitting_mm_per_s": 1.74, "Vzz_1e21_V_per_m2": 11.2, "asymmetry": 0.17, "Vzz_axis": "at 58° to its shortest bond (to Se)"}}}, "ground_state": {"method": "r²SCAN+rVV10", "program": "dft", "energy_above_hull_meV_per_atom": 21, "magnetic_order": "none"}, "notes_on_the_results": {"notes": ["The parameters are for atoms at rest. Velocities are for the γ ray of 73 keV. The splitting has the sign of eQVzz, for the ground level's tabulated quadrupole moment Q of +751 mb (Stone, IAEA, INDC(NDS)-0833, 2021).", "By Löwdin's projections in the DFT code, Ir's d orbitals hold 7.90 electrons, and dxy + dx²−y² − (dxz + dyz)/2 − dz² is +0.01, with z along the axis of Vzz. These counts move charge from anions to cations, so they compare only between sites with like neighbours, and to about 0.03 electron. A positive imbalance makes Vzz more positive, but uneven p orbitals, which aren't counted, often outweigh it.", "The isomer shift is against Ir metal, from the density at the nucleus by a straight line that is fitted to the measured shifts of 7 sites. So few sites make the known error itself unsure, and five of them are complex ions, which we calculated in salts of our own choice."]}, "run_times": {"this_property": ["r²SCAN+rVV10 single point with electric field gradients (9 atoms, 2,400 k-points): 66 s on 16 vCPUs (Intel Xeon).", "r²SCAN+rVV10 single point with electric field gradients on a coarser k-mesh as a check (9 atoms, 1,152 k-points): 2.1 min on 4 vCPUs (Intel Xeon).", "r²SCAN+rVV10 single point (9 atoms, 540 k-points): 19 s on 16 vCPUs (AMD EPYC).", "Together these used 31 vCPU-minutes."]}}